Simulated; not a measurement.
{"formula": "Ag2MgSnTe4", "space_group": "I-4", "property": "surface energy and band edges", "of": {"face": "(1 0 1)", "terminations": ["half a plane of Ag, with Te at 0.71 Å and Mg at 1.44 Å beneath it as cut", "half a plane of Ag, with Te at 0.72 Å, Ag at 1.44 Å, Te at 2.16 Å and Sn at 2.88 Å beneath it as cut"]}, "method": {"name": "r²SCAN+rVV10 on a slab", "program": "dft"}, "notes": ["The cut leaves half of one plane on each side, and a face that ends in a whole plane can have very different values.", "The cut breaks 6.5 Ag–Te (2.76 to 2.79 Å) and 2.2 Mg–Te (2.78 Å) bonds per nm², for the two new faces together.", "The slab's two sides differ, so its energy and stress are their means, and any pair of numbers is in the order of the terminations.", "The slab is bare and stoichiometric. A learned potential (PET-OMat) chose its cut.", "The values leave out spin–orbit coupling.", "The remaining notes are on the crystal's structure and ground state.", "r²SCAN+rVV10 puts Cu's and Ag's filled d levels too high, so such a compound's gap is typically 0.6 to 1.1 eV too narrow, and can close.", "With spin–orbit coupling a gap in r²SCAN+rVV10 is usually too narrow, so it needn't be nearer the real one than the gap without."], "caution": "Some of these results are doubtful; see the notes after them.", "structure": {"cell": {"a": 6.453, "c": 12.691}, "sites": [["Ag", "2a", 0, 0, 0], ["Ag", "2c", 0, 0.5, 0.25], ["Mg", "2b", 0, 0, 0.5], ["Sn", "2d", 0, 0.5, 0.75], ["Te", "8g", 0.2481, 0.2499, 0.8759]], "relaxed_in": "r²SCAN+rVV10", "starting_structure": "a calculated one from the Alexandria database", "slab": {"atoms": 64, "thickness_A": 23.0, "surface_cell": {"a": 7.82, "b": 12.02, "gamma": 101.9}}}, "values": {"mean_surface_energy_J_per_m2": null, "ionisation_energy_eV": null, "electron_affinity_eV": null}, "ground_state": {"method": "r²SCAN+rVV10", "program": "dft", "energy_above_hull_meV_per_atom": 35, "magnetic_order": "none"}, "notes_on_the_results": {"notes": ["As cut, the slab seems to have an electric field inside, from a polar cut or from charge that passes between its sides, and it wasn't relaxed. Another termination of this face needn't have one. Such a field tilts a slab's levels, and makes its energy depend on its thickness. So its figures are unreliable, and none is given as a value."], "on_the_method": {"known_error": "None applies, since it gives no value."}}, "run_times": {"this_property": ["The learned potential PET-OMat, first guess at the structure, which DFT may not use (8 atoms): 8 s on 4 vCPUs (AMD EPYC).", "The learned potential PET-OMat, screening and relaxations of candidate slabs, 5 runs (at most 128 atoms): from 32 s (1 face) to 4.8 min (14 faces) on 16 vCPUs, summing to 8.6 min.", "r²SCAN+rVV10 single point, 36 runs: from 21 s (24 atoms, 9 k-points, cell with vacuum) to 6.3 min (80 atoms, 25 k-points, cell with vacuum) on 16 vCPUs (AMD EPYC), summing to 61 min.", "r²SCAN+rVV10 single point, 4 runs (8 atoms): from 28 s (128 k-points) to 36 s (120 k-points) on 4 vCPUs (AMD EPYC), summing to 2.1 min.", "r²SCAN+rVV10 relaxation in a fixed cell, 5 runs (cell with vacuum): from 46 s (24 atoms, 8 k-points, 6 steps) to 3.0 min (40 atoms, 25 k-points, 6 steps) on 16 vCPUs (AMD EPYC), summing to 7.5 min.", "HSE06 single point with band energies (8 atoms, 75 k-points, bands at 2 k-points): 39 s on 16 vCPUs (AMD EPYC).", "HSE06 single point, 3 runs: from 71 s (8 atoms, 75 k-points) to 15 min (24 atoms, 9 k-points, cell with vacuum) on 16 vCPUs (AMD EPYC), summing to 31 min.", "r²SCAN+rVV10 single point with band energies (8 atoms, 75 k-points, bands at 1 k-point): 15 s on 4 vCPUs (AMD EPYC).", "r²SCAN+rVV10 single point with band energies (40 atoms, 15 k-points, bands at 17 k-points, cell with vacuum): 1.9 min on 16 vCPUs (AMD EPYC).", "Together these used 30 vCPU-hours.", "These runs were for 9 cuts of its faces together."]}}